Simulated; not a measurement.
{"material": "AlN with Si on 6.25% of the cation sites and compensating vacancies on 2.08% of the cation sites, as a (0001) film at -1% biaxial strain", "series": ["AlN with 3 X on cation sites and 1 cation vacancy, in a cell of 48 formula units, as a film at -1% strain: the element X changes", "AlN with 3 Si on cation sites and 1 cation vacancy, in a cell of 48 formula units, as a film: the strain changes"], "method": "Plane-wave PAW DFT in our DFT code, with static nuclei, in a neutral periodic cell of 48 formula units, Al44Si3N48. Structures were searched with the learned potential PET-MAD, which also proposed the steps, and relaxed on r²SCAN+rVV10's forces at the k-point (¼, ¼, ¼). Values in r²SCAN, PBEsol and LDA are each relaxed again in that functional, on its own lattice, and HSE06's are single points on the r²SCAN+rVV10 structures. Energies, gaps and charges are taken on four k-points that include Γ, after a search for lower electronic states, which also tries spin in the main method, and in the others if the gap is narrow. A gap is between the last filled and the first empty level there, a defect's included. The smooth cutoff is centred at 570 eV, or 510 eV in HSE06. The film is a bulk cell with no surfaces, whose plane is held at this strain from the same composition's stress-free wurtzite phase (positive is tensile). Its height is free. The cations are in one fixed quasi-random arrangement. Coordinations are Hoppe's effective ones, with their weighted bond lengths. PET-MAD tried each compensating vacancy or guest anion on each site in turn, separately in each stress-free phase. The layered structure is the wurtzite's own cell, relaxed with each column's mean buckling held at zero, so it needn't be a minimum. Two cells' levels are lined up by the mean electrostatic potential at their N atoms. There is no vibrational, surface or interface energy.", "known_errors": ["The checks against measurements give mean differences, for r²SCAN+rVV10 unless another method is named. Our marks were set beforehand. A value's is in brackets, and changes between compositions or stresses have to be within 50% of their size, with 80% going the right way.", "The lattice constant a, against AlScN and GaScN films: 0.8% off on 13 values (mark 1%); the changes are 31% off; 9 of 9 go the right way. This met our marks.", "The ratio c/a, against AlScN, AlBN, GaScN and ZnMgO films: 0.9% off on 20 values (mark 1.5%); the changes are 33% off; 12 of 12 go the right way. This met our marks.", "The HSE06 gap, against AlScN, AlBN, AlYN and ZnMgO films: 12% off on 13 values (mark 10%); the changes are 39% off; 7 of 8 go the right way. This missed our marks.", "The dopant's share past which rock salt is lower than wurtzite, against where it first appears in films: 33% off on 4 values (mark 25%). This missed our marks. It's 49% against 35 to 40% in AlScN, 37% against 58% in ZnMgO, and 19% against 30% in AlCrN.", "Other dopants weren't checked, nor the effects of vacancies or strain.", "VASP's r²SCAN+rVV10 differs by 1% on 7 energies (of 339 meV per formula unit on average).", "In undoped crystals, on 33 energies (of 350 meV per formula unit on average), the differences from the RPA are 3% for r²SCAN+rVV10, 5% for r²SCAN, 9% for PBEsol, 6% for LDA and 4% for HSE06.", "A doped cell's stress-free phases are searched twice, the second time harder. So a lower form may remain.", "Another quasi-random arrangement of the dopants changed 36 energies between phases by 5% on average, and 27 meV per formula unit at most."], "energy_over_the_wurtzite_phase_meV_per_formula_unit": {"layered hexagonal (held flat)": {"r²SCAN+rVV10": 480.6, "r²SCAN": 484.1, "PBEsol": 442.4, "LDA": 452.5, "HSE06": 476.9, "methods_agree_on_the_sign": "yes"}}, "lowest_of_these": {"r²SCAN+rVV10": "wurtzite", "r²SCAN": "wurtzite", "PBEsol": "wurtzite", "LDA": "wurtzite", "HSE06": "wurtzite"}, "changes": {"from": "AlN with Si on 6.25% of the cation sites and compensating vacancies on 2.08% of the cation sites, as a (0001) film at 0% biaxial strain", "the layered hexagonal (held flat) phase's energy over the wurtzite phase's, in meV per formula unit": {"r²SCAN+rVV10": 73.4, "r²SCAN": 71.6, "PBEsol": 72.1, "LDA": 75.6, "HSE06": 72.6, "methods_agree_on_the_sign": "yes"}, "the wurtzite phase's gap, in eV": {"r²SCAN+rVV10": 0.05, "r²SCAN": 0.06, "PBEsol": 0.04, "LDA": 0.05, "HSE06": 0.05, "methods_agree_on_the_sign": "yes"}, "the wurtzite phase's last filled and first empty levels, in eV": {"HSE06": [0.03, 0.08]}}, "phases": {"wurtzite": {"search": "PET-MAD relaxed 17 starts, of which 17 kept this phase, and r²SCAN+rVV10 refined 1.", "r²SCAN+rVV10": {"a_A": 3.064, "c_A": 4.992, "c_over_a": 1.629, "mean_u": 0.3789, "least_and_most_buckling_of_a_column_A": [0.41, 0.71], "volume_per_cation_site_A3": 20.29, "by_element": {"Al": {"coordination": 4.0, "bond_A": 1.876, "bader_charge_e": 2.5}, "Si": {"coordination": 3.9, "bond_A": 1.756, "bader_charge_e": 3.16}, "N": {"coordination": 3.9, "bond_A": 1.866, "bader_charge_e": -2.49}}, "mean_stress_in_the_plane_GPa": -5.0}, "r²SCAN": {"a_A": 3.067, "c_A": 4.999}, "PBEsol": {"a_A": 3.073, "c_A": 5.005}, "LDA": {"a_A": 3.049, "c_A": 4.966}, "gap_eV": {"r²SCAN+rVV10": 3.32, "r²SCAN": 3.33, "PBEsol": 2.64, "LDA": 2.91, "HSE06": 4.08}, "lowest_sites_found": [{"what": "cation vacancy", "bonded_sites": ["N", "N", "N", "N"], "nearest_dopant_A": 3.1}]}, "layered hexagonal (held flat)": {"r²SCAN+rVV10": {"a_A": 3.064, "c_A": 4.493, "c_over_a": 1.467, "mean_u": 0.5, "least_and_most_buckling_of_a_column_A": [0.0, 0.0], "volume_per_cation_site_A3": 18.27, "by_element": {"Al": {"coordination": 3.4, "bond_A": 1.8, "bader_charge_e": 2.53}, "Si": {"coordination": 3.6, "bond_A": 1.699, "bader_charge_e": 3.2}, "N": {"coordination": 3.3, "bond_A": 1.792, "bader_charge_e": -2.52}}, "mean_stress_in_the_plane_GPa": -38.2}, "r²SCAN": {"a_A": 3.067, "c_A": 4.516}, "PBEsol": {"a_A": 3.073, "c_A": 4.485}, "LDA": {"a_A": 3.049, "c_A": 4.431}, "gap_eV": {"r²SCAN+rVV10": 3.94, "r²SCAN": 3.93, "PBEsol": 3.25, "LDA": 3.54, "HSE06": 4.67}, "last_filled_and_first_empty_levels'_shifts_from_the_wurtzite_phase_eV": {"HSE06": [0.07, 0.66]}}}, "r²SCAN+rVV10_structure_of_the_wurtzite_phase": {"cell_A": [[9.192, 0.0, 0.0], [0.0, 10.614, 0.0], [0.0, 0.0, 9.985]], "fractional_positions": {"Al": "0.9999 0.9999 0.0003; 0.1663 0.2499 0.0016; 0.9982 0.1681 0.2520; 0.1669 0.4176 0.2535; 0.0004 0.0014 0.5019; 0.1652 0.2517 0.4996; 0.9992 0.1666 0.7505; 0.1655 0.4158 0.7498; 0.9993 0.4993 0.0002; 0.1666 0.7498 0.9998; 0.9997 0.6651 0.2503; 0.1679 0.9178 0.2501; 0.9953 0.4990 0.4986; 0.1682 0.7478 0.5006; 0.9986 0.6658 0.7493; 0.1661 0.9151 0.7496; 0.3333 0.9999 0.0007; 0.4997 0.2484 0.9994; 0.3361 0.1678 0.2514; 0.5010 0.4189 0.2548; 0.5044 0.2551 0.4996; 0.3324 0.1691 0.7497; 0.3310 0.4994 0.9996; 0.5006 0.7498 0.9981; 0.3335 0.6642 0.2503; 0.5006 0.9162 0.2514; 0.3401 0.4968 0.4985; 0.5011 0.7460 0.4976; 0.3357 0.6654 0.7501; 0.5016 0.9152 0.7484; 0.6666 0.0000 0.0003; 0.8335 0.2508 0.0007; 0.6670 0.1682 0.2510; 0.8321 0.4196 0.2563; 0.6678 0.0008 0.5004; 0.8328 0.2553 0.4982; 0.6686 0.1682 0.7507; 0.8298 0.4169 0.7462; 0.6670 0.5017 0.9916; 0.8320 0.7494 0.9981; 0.8321 0.9156 0.2524; 0.8306 0.7468 0.4968; 0.6649 0.6628 0.7472; 0.8323 0.9150 0.7492", "Si": "0.3335 0.0003 0.5011; 0.5025 0.4179 0.7513; 0.6660 0.6677 0.2515", "N": "0.9996 0.9985 0.1907; 0.1679 0.2494 0.1919; 0.0015 0.1646 0.4404; 0.1679 0.4186 0.4429; 0.0005 0.9986 0.6906; 0.1665 0.2493 0.6892; 0.0003 0.1661 0.9402; 0.1660 0.4157 0.9386; 0.0010 0.5008 0.1880; 0.1672 0.7514 0.1900; 0.0015 0.6693 0.4385; 0.1768 0.9205 0.4441; 0.0002 0.5004 0.6901; 0.1682 0.7483 0.6897; 0.9998 0.6674 0.9393; 0.1678 0.9168 0.9383; 0.3349 0.9997 0.1896; 0.5014 0.2509 0.1867; 0.3339 0.1559 0.4453; 0.4855 0.4073 0.4321; 0.3341 0.0008 0.6798; 0.4998 0.2585 0.6943; 0.3325 0.1652 0.9379; 0.4957 0.4143 0.9326; 0.3332 0.5004 0.1863; 0.5064 0.7469 0.1895; 0.3332 0.6659 0.4392; 0.4892 0.9218 0.4439; 0.3423 0.4947 0.6945; 0.5000 0.7497 0.6867; 0.3336 0.6667 0.9391; 0.4987 0.9170 0.9378; 0.6660 0.9992 0.1909; 0.8319 0.2511 0.1885; 0.6664 0.1652 0.4404; 0.8451 0.4118 0.4350; 0.6655 0.0010 0.6894; 0.8338 0.2489 0.6894; 0.6666 0.1661 0.9391; 0.8344 0.4158 0.9397; 0.6654 0.5115 0.1869; 0.8256 0.7458 0.1892; 0.6650 0.6882 0.4188; 0.8359 0.9177 0.4409; 0.6562 0.4949 0.7143; 0.8311 0.7480 0.6871; 0.6658 0.6699 0.9377; 0.8332 0.9165 0.9395"}}, "run_times": ["one phase's search with PET-MAD, and its r²SCAN+rVV10 relaxations in our DFT code, 2 runs (95 atoms): 412 to 683 s each on 8 vCPUs (AMD EPYC).", "one phase's r²SCAN+rVV10 relaxations in our DFT code as a clamped film, with starts and steps from PET-MAD (95 atoms): 158 s on 8 vCPUs (Intel Xeon).", "one route's r²SCAN+rVV10 relaxations and elastic bands in our DFT code, with starts and steps from PET-MAD (95 atoms): 490 s on 8 vCPUs (AMD EPYC 9755).", "r²SCAN+rVV10 single points in our DFT code, with a search for lower electronic states and Bader charges (95 atoms): 282 s on 8 vCPUs (AMD EPYC 9755).", "the phases, bands and saddle relaxed again in r²SCAN, in our DFT code, with steps from PET-MAD (95 atoms): 443 s on 8 vCPUs (AMD EPYC 9755).", "r²SCAN single points in our DFT code, with a search for lower electronic states (95 atoms): 46 s on 8 vCPUs (AMD EPYC 9755).", "the phases, bands and saddle relaxed again in PBEsol, in our DFT code, with steps from PET-MAD (95 atoms): 287 s on 8 vCPUs (AMD EPYC 9755).", "PBEsol single points in our DFT code, with a search for lower electronic states (95 atoms): 50 s on 8 vCPUs (AMD EPYC 9755).", "the phases, bands and saddle relaxed again in LDA, in our DFT code, with steps from PET-MAD (95 atoms): 383 s on 8 vCPUs (AMD EPYC 9755).", "LDA single points in our DFT code, with a search for lower electronic states (95 atoms): 29 s on 8 vCPUs (AMD EPYC 9755).", "HSE06 single points in our DFT code, with a search for lower electronic states (95 atoms): 21 s on one H100."]}